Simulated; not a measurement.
{"formula": "KRhSeS", "space_group": "R3m", "property": "Bader charges", "method": {"name": "r²SCAN, with Bader's analysis of the density", "program": "our DFT code", "known_error": "In our tests on over 100 crystals, our DFT code's and VASP's mean charges of an element differed by 0.01 e in the median, and by about 0.3 e at most, in perchlorates, where our DFT code's match a calculation with all the electrons."}, "notes": ["A Bader charge is not an oxidation state: in a salt it's usually smaller, and in an alloy it also counts how the atoms share the space.", "Our own script averages the atoms' charges, and gives any maximum of the density on a bond between two like atoms of a non-metal or metalloid to those atoms.", "The remaining notes are on the crystal's structure and ground state.", "The gap in r²SCAN is typically 20 to 30% too narrow, by our tests."], "values": {"mean_charges_e": {"K": 0.78, "Rh": 0.48, "Se": -0.52, "S": -0.74}, "mean_basin_volumes_Å3": {"K": 20.8, "Rh": 15.4, "Se": 26.2, "S": 24.1}}, "structure": {"cell": {"a": 3.747, "c": 21.329}, "sites": [["K", "3a", 0, 0, 0], ["Rh", "3a", 0, 0, 0.1607], ["Se", "3a", 0, 0, 0.5523], ["S", "3a", 0, 0, 0.7731]], "relaxed_in": "r²SCAN", "starting_structure": "a calculated one from the Alexandria database"}, "ground_state": {"method": "r²SCAN", "program": "our DFT code", "energy_above_hull_meV_per_atom": 20, "magnetic_order": "none"}, "run_times": {"this_property": ["Our DFT code, r²SCAN single point with Bader charges (4 atoms, 500 k-points): 12 s on 4 vCPUs (Intel Xeon)."]}}